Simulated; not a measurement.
{"formula": "Ag3Cd2Cl8", "space_group": "C2/m", "property": "magnetic ground state among collinear orders", "method": {"name": "r²SCAN+rVV10", "program": "dft", "known_error": "On insulators without a U in our tests, it told rightly whether a magnet has a net moment or is an antiferromagnet in 124 of 135, missed measured ordered moments by 0.4 μB on average, and gave an order to 9 of 22 that really have none. Its competing phases and elements may have used any of our builds. Put on one zero, their energies agreed within 0.13 meV per atom in nine of ten, but about one magnetic run in fifty ended in another state."}, "notes": ["The moments are spins alone, and a site's is that within a sphere whose radius is about 0.4 of its atom's shortest bond.", "A label such as Ag2 counts that element's sites, in the structure's order."], "caution": "Some of these results are doubtful; see the notes after them.", "structure": {"cell": {"a": 12.581, "b": 7.576, "c": 6.553, "beta": 93.69}, "sites": [["Ag", "2a", 0, 0, 0], ["Ag", "4h", 0, 0.2383, 0.5], ["Cd", "4i", 0.2702, 0, 0.0173], ["Cl", "4i", 0.1206, 0, 0.6673], ["Cl", "4i", 0.395, 0, 0.3434], ["Cl", "8j", 0.1427, 0.2408, 0.1643]], "relaxed_in": "r²SCAN+rVV10", "starting_structure": "a calculated one from the Alexandria database"}, "values": {"magnetic_order": "antiferromagnetic", "kind_of_order_is_decided_in_this_method": true, "net_moment_μB_per_formula_unit": 0.0, "site_moments_μB": {"Ag2": [0.21, -0.21], "Cl2": [0.12, -0.12]}, "list_of_orders": [{"order": "the ground state's order (spins opposed in all of the Ag2–Ag2 pairs at 3.61 Å, half at 6.29 Å and all at 6.55 Å)", "energy_meV_per_magnetic_atom": -1.3}, {"order": "spins opposed in none of the Ag2–Ag2 pairs at 3.61 Å, none at 6.29 Å and all at 6.55 Å", "energy_meV_per_magnetic_atom": -0.2}, {"order": "parallel spins", "energy_meV_per_magnetic_atom": 0}, {"order": "spins opposed in none of the Ag2–Ag2 pairs at 3.61 Å, all at 6.29 Å and none at 6.55 Å", "energy_meV_per_magnetic_atom": 0.2}]}, "ground_state": {"method": "r²SCAN+rVV10", "program": "dft", "energy_above_hull_meV_per_atom": 47}, "notes_on_the_results": {"notes": ["By their coarse meshes of k-points, the list's energies can be several meV off.", "Spins are opposed in all of the Ag2–Ag2 pairs at 3.61 Å and in none at 3.96 Å. The spins form (1 1 −1) layers 2.2 to 2.5 Å apart, two up and two down.", "This is the lowest state found from 16 collinear starts. The list's distances and energies, per magnetic atom, are from rougher runs with fewer k-points, on the structure relaxed from parallel spins. With the full k-points, and relaxed only where that promised a gain, this state lies 1.1 meV per magnetic atom below parallel spins. Relaxing this order promised next to no gain, so its structure is the one to which the parallel start relaxed. The list leaves out the state without moments, which lies at +30. The atoms that count as magnetic here are 2/3 of the Ag.", "In r²SCAN+rVV10, a gap as narrow as this crystal's is often half the real one, or less."]}}